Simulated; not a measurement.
{"material": "amorphous Sr₀.₆Nd₀.₄O₁.₂ on 4H-SiC", "family": "amorphous insulators on GaN and silicon carbide", "design": {"channel": "4H-SiC", "host": "Sr", "guest": "Nd", "share": 0.4, "nitrogen": 0}, "what": "one periodic stack of amorphous Sr₀.₆Nd₀.₄O₁.₂ and 4H-SiC(0001), with two interfaces", "formula": "Nd16Sr24C120H24O60Si120", "method": "Quenched from the melt with the learned potential PET-MAD, and partly relaxed in r²SCAN (our DFT code) with the channel's inner planes held. The barriers use this stack's line-up, HSE06 edges for the channel, and dielectric-dependent PBE0 edges for the vibrating glass. The channel is two mirrored halves, whose backs are capped with hydrogen and face each other across a gap.", "check_against_measurements": {"summary": "Barriers for holes were compared with 18 photoemission values from three groups, mostly of simple oxides on GaN. A change of insulator within one group's values was 0.63 eV off, against 1.03 eV for predicting no change, but among the metal oxides alone it was hardly better than predicting no change. Barriers for electrons failed the same check (1.6 eV off, no better than no change), and oxynitrides, the interface's own dipole and the other properties are unchecked.", "properties": {"barrier for holes": {"bar": "missed, with an error in a change of 0.63 eV, where 0.5 was allowed and predicting no change gives 1.03", "least_change_taken_as_resolved": "0.65 eV"}}, "failed": {"barrier for electrons": "an error in a change of 1.63 eV, against a bar of 0.50 and 1.60 for predicting no change"}}, "known_limit": "Against 12 measured cases on GaN and SiC, ten of this method's conduction edges were within about 0.8 eV, as often high as low. MgO's was about 3 eV too low, and that of an oxide of Al and Ti 1.5 eV too high. So a change in the barrier for electrons between insulators was no better than predicting none. Where our DFT code holds a lanthanide's 4f shell in the core, it uses pslibrary's PAW files with an added f projector. That projector was set by agreement with VASP, so a repeat in VASP isn't wholly independent.", "caveats": ["The learned potential treated Nd as La. DFT has Nd with its 4f shell in the core, so the edges leave out any 4f levels.", "By our own rule, a cell is partly crystallised if its cations' strongest Bragg peak is over half a perfect crystal's. Glassy ones have 0.15 to 0.4 of it, and some lie between.", "The hybrid's gaps of these glasses can miss those of real films by about 2 eV either way. Silica's is 9.9 eV against a measured 8.9 (Afanas'ev and Stesmans, 2000), and MgO's barriers on GaN are 2.3 eV for holes and 0.1 for electrons, against a measured 1.2 and 2.8 (Supardan and colleagues, 2019)."], "quench_ps": 13.8, "partly_crystallised": false, "strongest_bragg_peak_of_the_cations": 0.225, "barriers_ev": {"electrons": -0.936, "holes": 2.278}, "r2scan_gap_at_one_k_point_ev": 1.401, "largest_force_left_ev_angstrom": 0.208, "structure_from_learned_potential": {"lattice_angstrom": [[9.228, 5.328, 0.0], [-9.228, 5.328, 0.0], [0.0, 0.0, 49.058]], "sites_fractional": [["Si", 0.997, 0.4937, 0.5599], ["Si", 0.1652, 0.8354, 0.5602], ["Si", 0.004, 0.0048, 0.5577], ["Si", 0.1605, 0.3302, 0.5591], ["Si", 0.3354, 0.6662, 0.5616], ["Si", 0.3327, 0.1729, 0.5591], ["Si", 0.5167, 0.5017, 0.5593], ["Si", 0.6715, 0.8342, 0.56], ["Si", 0.4939, 0.9984, 0.5597], ["Si", 0.6653, 0.3301, 0.5501], ["Si", 0.8373, 0.6697, 0.5591], ["Si", 0.8322, 0.1631, 0.5589], ["C", 0.1657, 0.6649, 0.5479], ["C", 0.3311, 0.0021, 0.5465], ["C", 0.168, 0.1702, 0.545], ["C", 0.3384, 0.4988, 0.5484], ["C", 0.5009, 0.8335, 0.5475], ["C", 0.5004, 0.3322, 0.5442], ["C", 0.6724, 0.6702, 0.5456], ["C", 0.8339, 0.9999, 0.5456], ["C", 0.6644, 0.162, 0.5457], ["C", 0.8335, 0.4997, 0.5459], ["C", 0.0014, 0.8346, 0.5457], ["C", 0.9965, 0.3313, 0.5454], ["Si", 0.1669, 0.6663, 0.5084], ["Si", 0.3321, 0.9997, 0.5078], ["Si", 0.1667, 0.1672, 0.5072], ["Si", 0.3345, 0.5002, 0.5086], ["Si", 0.4996, 0.8327, 0.5083], ["Si", 0.4989, 0.3331, 0.5061], ["Si", 0.6677, 0.6681, 0.5075], ["Si", 0.8335, 0.9998, 0.5074], ["Si", 0.666, 0.1647, 0.5065], ["Si", 0.8343, 0.501, 0.5066], ["Si", 0.0003, 0.8338, 0.5075], ["Si", 0.9998, 0.333, 0.5073], ["C", 0.1667, 0.5, 0.4946], ["C", 0.3333, 0.8333, 0.4946], ["C", 0.1667, 1.0, 0.4946], ["C", 0.3333, 0.3333, 0.4946], ["C", 0.5, 0.6667, 0.4946], ["C", 0.5, 0.1667, 0.4946], ["C", 0.6667, 0.5, 0.4946], ["C", 0.8333, 0.8333, 0.4946], ["C", 0.6667, 1.0, 0.4946], ["C", 0.8333, 0.3333, 0.4946], ["C", 0.0, 0.6667, 0.4946], ["C", 0.0, 0.1667, 0.4946], ["Si", 0.1667, 0.5, 0.456], ["Si", 0.3333, 0.8333, 0.456], ["Si", 0.1667, 1.0, 0.456], ["Si", 0.3333, 0.3333, 0.456], ["Si", 0.5, 0.6667, 0.456], ["Si", 0.5, 0.1667, 0.456], ["Si", 0.6667, 0.5, 0.456], ["Si", 0.8333, 0.8333, 0.456], ["Si", 0.6667, 1.0, 0.456], ["Si", 0.8333, 0.3333, 0.456], ["Si", 0.0, 0.6667, 0.456], ["Si", 0.0, 0.1667, 0.456], ["C", 0.1667, 0.6667, 0.4431], ["C", 0.3333, 0.0, 0.4431], ["C", 0.1667, 0.1667, 0.4431], ["C", 0.3333, 0.5, 0.4431], ["C", 0.5, 0.8333, 0.4431], ["C", 0.5, 0.3333, 0.4431], ["C", 0.6667, 0.6667, 0.4431], ["C", 0.8333, 0.0, 0.4431], ["C", 0.6667, 0.1667, 0.4431], ["C", 0.8333, 0.5, 0.4431], ["C", 0.0, 0.8333, 0.4431], ["C", 0.0, 0.3333, 0.4431], ["Si", 0.1667, 0.6667, 0.4046], ["Si", 0.3333, 0.0, 0.4046], ["Si", 0.1667, 0.1667, 0.4046], ["Si", 0.3333, 0.5, 0.4046], ["Si", 0.5, 0.8333, 0.4046], ["Si", 0.5, 0.3333, 0.4046], ["Si", 0.6667, 0.6667, 0.4046], ["Si", 0.8333, 0.0, 0.4046], ["Si", 0.6667, 0.1667, 0.4046], ["Si", 0.8333, 0.5, 0.4046], ["Si", 0.0, 0.8333, 0.4046], ["Si", 0.0, 0.3333, 0.4046], ["C", 1.0, 0.5, 0.3919], ["C", 0.1667, 0.8333, 0.3919], ["C", 0.0, 0.0, 0.3919], ["C", 0.1667, 0.3333, 0.3919], ["C", 0.3333, 0.6667, 0.3919], ["C", 0.3333, 0.1667, 0.3919], ["C", 0.5, 0.5, 0.3919], ["C", 0.6667, 0.8333, 0.3919], ["C", 0.5, 1.0, 0.3919], ["C", 0.6667, 0.3333, 0.3919], ["C", 0.8333, 0.6667, 0.3919], ["C", 0.8333, 0.1667, 0.3919], ["Si", 1.0, 0.5, 0.3533], ["Si", 0.1667, 0.8333, 0.3533], ["Si", 0.0, 0.0, 0.3533], ["Si", 0.1667, 0.3333, 0.3533], ["Si", 0.3333, 0.6667, 0.3533], ["Si", 0.3333, 0.1667, 0.3533], ["Si", 0.5, 0.5, 0.3533], ["Si", 0.6667, 0.8333, 0.3533], ["Si", 0.5, 1.0, 0.3533], ["Si", 0.6667, 0.3333, 0.3533], ["Si", 0.8333, 0.6667, 0.3533], ["Si", 0.8333, 0.1667, 0.3533], ["C", 0.1667, 0.6667, 0.3405], ["C", 0.3333, 0.0, 0.3405], ["C", 0.1667, 0.1667, 0.3405], ["C", 0.3333, 0.5, 0.3405], ["C", 0.5, 0.8333, 0.3405], ["C", 0.5, 0.3333, 0.3405], ["C", 0.6667, 0.6667, 0.3405], ["C", 0.8333, 0.0, 0.3405], ["C", 0.6667, 0.1667, 0.3405], ["C", 0.8333, 0.5, 0.3405], ["C", 0.0, 0.8333, 0.3405], ["C", 0.0, 0.3333, 0.3405], ["H", 0.1667, 0.6667, 0.3186], ["H", 0.3333, 0.0, 0.3186], ["H", 0.1667, 0.1667, 0.3186], ["H", 0.3333, 0.5, 0.3186], ["H", 0.5, 0.8333, 0.3186], ["H", 0.5, 0.3333, 0.3186], ["H", 0.6667, 0.6667, 0.3186], ["H", 0.8333, 0.0, 0.3186], ["H", 0.6667, 0.1667, 0.3186], ["H", 0.8333, 0.5, 0.3186], ["H", 0.0, 0.8333, 0.3186], ["H", 0.0, 0.3333, 0.3186], ["Si", 0.999, 0.5072, 0.9992], ["Si", 0.171, 0.836, 0.9992], ["Si", 0.9987, 0.996, 0.9976], ["Si", 0.1698, 0.3333, 0.9984], ["Si", 0.3321, 0.666, 0.9973], ["Si", 0.3387, 0.1646, 0.9988], ["Si", 0.501, 0.4978, 0.9987], ["Si", 0.6633, 0.832, 0.9988], ["Si", 0.5024, 0.002, 0.9983], ["Si", 0.6677, 0.3342, 0.0129], ["Si", 0.8235, 0.6628, 0.0013], ["Si", 0.8386, 0.1774, 0.9972], ["C", 0.1679, 0.6684, 0.0122], ["C", 0.3362, 0.0005, 0.0127], ["C", 0.1679, 0.1639, 0.0112], ["C", 0.3349, 0.5004, 0.0116], ["C", 0.4981, 0.8338, 0.0118], ["C", 0.4995, 0.333, 0.0139], ["C", 0.6619, 0.6663, 0.0135], ["C", 0.8342, 0.004, 0.0105], ["C", 0.6694, 0.1672, 0.0131], ["C", 0.8342, 0.5027, 0.0147], ["C", 0.9981, 0.8304, 0.0119], ["C", 0.0033, 0.3392, 0.0116], ["Si", 0.1678, 0.667, 0.0507], ["Si", 0.3332, 0.9993, 0.051], ["Si", 0.1662, 0.1655, 0.0503], ["Si", 0.3337, 0.5009, 0.0504], ["Si", 0.4987, 0.8326, 0.0504], ["Si", 0.4979, 0.3333, 0.0526], ["Si", 0.6653, 0.6673, 0.0514], ["Si", 0.8342, 0.0012, 0.05], ["Si", 0.6672, 0.1645, 0.0523], ["Si", 0.8353, 0.5021, 0.053], ["Si", 0.9999, 0.8337, 0.0507], ["Si", 0.0014, 0.3344, 0.0504], ["C", 0.1667, 0.5, 0.064], ["C", 0.3333, 0.8333, 0.064], ["C", 0.1667, 1.0, 0.064], ["C", 0.3333, 0.3333, 0.064], ["C", 0.5, 0.6667, 0.064], ["C", 0.5, 0.1667, 0.064], ["C", 0.6667, 0.5, 0.064], ["C", 0.8333, 0.8333, 0.064], ["C", 0.6667, 1.0, 0.064], ["C", 0.8333, 0.3333, 0.064], ["C", 0.0, 0.6667, 0.064], ["C", 0.0, 0.1667, 0.064], ["Si", 0.1667, 0.5, 0.1026], ["Si", 0.3333, 0.8333, 0.1026], ["Si", 0.1667, 1.0, 0.1026], ["Si", 0.3333, 0.3333, 0.1026], ["Si", 0.5, 0.6667, 0.1026], ["Si", 0.5, 0.1667, 0.1026], ["Si", 0.6667, 0.5, 0.1026], ["Si", 0.8333, 0.8333, 0.1026], ["Si", 0.6667, 1.0, 0.1026], ["Si", 0.8333, 0.3333, 0.1026], ["Si", 0.0, 0.6667, 0.1026], ["Si", 0.0, 0.1667, 0.1026], ["C", 0.1667, 0.6667, 0.1155], ["C", 0.3333, 0.0, 0.1155], ["C", 0.1667, 0.1667, 0.1155], ["C", 0.3333, 0.5, 0.1155], ["C", 0.5, 0.8333, 0.1155], ["C", 0.5, 0.3333, 0.1155], ["C", 0.6667, 0.6667, 0.1155], ["C", 0.8333, 0.0, 0.1155], ["C", 0.6667, 0.1667, 0.1155], ["C", 0.8333, 0.5, 0.1155], ["C", 0.0, 0.8333, 0.1155], ["C", 0.0, 0.3333, 0.1155], ["Si", 0.1667, 0.6667, 0.154], ["Si", 0.3333, 0.0, 0.154], ["Si", 0.1667, 0.1667, 0.154], ["Si", 0.3333, 0.5, 0.154], ["Si", 0.5, 0.8333, 0.154], ["Si", 0.5, 0.3333, 0.154], ["Si", 0.6667, 0.6667, 0.154], ["Si", 0.8333, 0.0, 0.154], ["Si", 0.6667, 0.1667, 0.154], ["Si", 0.8333, 0.5, 0.154], ["Si", 0.0, 0.8333, 0.154], ["Si", 0.0, 0.3333, 0.154], ["C", 1.0, 0.5, 0.1667], ["C", 0.1667, 0.8333, 0.1667], ["C", 0.0, 0.0, 0.1667], ["C", 0.1667, 0.3333, 0.1667], ["C", 0.3333, 0.6667, 0.1667], ["C", 0.3333, 0.1667, 0.1667], ["C", 0.5, 0.5, 0.1667], ["C", 0.6667, 0.8333, 0.1667], ["C", 0.5, 1.0, 0.1667], ["C", 0.6667, 0.3333, 0.1667], ["C", 0.8333, 0.6667, 0.1667], ["C", 0.8333, 0.1667, 0.1667], ["Si", 1.0, 0.5, 0.2053], ["Si", 0.1667, 0.8333, 0.2053], ["Si", 0.0, 0.0, 0.2053], ["Si", 0.1667, 0.3333, 0.2053], ["Si", 0.3333, 0.6667, 0.2053], ["Si", 0.3333, 0.1667, 0.2053], ["Si", 0.5, 0.5, 0.2053], ["Si", 0.6667, 0.8333, 0.2053], ["Si", 0.5, 1.0, 0.2053], ["Si", 0.6667, 0.3333, 0.2053], ["Si", 0.8333, 0.6667, 0.2053], ["Si", 0.8333, 0.1667, 0.2053], ["C", 0.1667, 0.6667, 0.2182], ["C", 0.3333, 0.0, 0.2182], ["C", 0.1667, 0.1667, 0.2182], ["C", 0.3333, 0.5, 0.2182], ["C", 0.5, 0.8333, 0.2182], ["C", 0.5, 0.3333, 0.2182], ["C", 0.6667, 0.6667, 0.2182], ["C", 0.8333, 0.0, 0.2182], ["C", 0.6667, 0.1667, 0.2182], ["C", 0.8333, 0.5, 0.2182], ["C", 0.0, 0.8333, 0.2182], ["C", 0.0, 0.3333, 0.2182], ["H", 0.1667, 0.6667, 0.24], ["H", 0.3333, 0.0, 0.24], ["H", 0.1667, 0.1667, 0.24], ["H", 0.3333, 0.5, 0.24], ["H", 0.5, 0.8333, 0.24], ["H", 0.5, 0.3333, 0.24], ["H", 0.6667, 0.6667, 0.24], ["H", 0.8333, 0.0, 0.24], ["H", 0.6667, 0.1667, 0.24], ["H", 0.8333, 0.5, 0.24], ["H", 0.0, 0.8333, 0.24], ["H", 0.0, 0.3333, 0.24], ["O", 0.2326, 0.637, 0.8994], ["O", 0.5057, 0.4749, 0.9663], ["Sr", 0.0033, 0.967, 0.8765], ["O", 0.4884, 0.0062, 0.5927], ["O", 0.2037, 0.3753, 0.6533], ["O", 0.194, 0.9678, 0.8269], ["O", 0.7968, 0.635, 0.9688], ["O", 0.6867, 0.8363, 0.5932], ["Sr", 0.8085, 0.385, 0.8188], ["Nd", 0.1125, 0.1576, 0.6786], ["O", 0.9739, 0.4748, 0.593], ["O", 0.7268, 0.681, 0.6934], ["Sr", 0.1783, 0.1651, 0.8039], ["Sr", 0.1942, 0.1593, 0.9371], ["Sr", 0.6808, 0.9209, 0.7916], ["Sr", 0.502, 0.6348, 0.9362], ["Nd", 0.2077, 0.4082, 0.8722], ["O", 0.9777, 0.5259, 0.9669], ["O", 0.4582, 0.9718, 0.8456], ["O", 0.2994, 0.6121, 0.8413], ["O", 0.357, 0.1527, 0.7694], ["O", 0.9781, 0.41, 0.8571], ["Sr", 0.801, 0.0018, 0.9362], ["O", 0.6621, 0.7745, 0.8315], ["O", 0.8348, 0.2017, 0.9646], ["Sr", 0.9339, 0.1095, 0.7452], ["Sr", 0.3528, 0.4573, 0.6134], ["O", 0.9415, 0.2221, 0.6997], ["Nd", 0.6236, 0.9612, 0.6249], ["O", 0.5324, 0.0865, 0.7191], ["O", 0.7422, 0.4012, 0.91], ["O", 0.021, 0.2162, 0.9027], ["O", 0.8468, 0.4626, 0.7232], ["O", 0.8681, 0.0319, 0.6466], ["Nd", 0.9695, 0.7446, 0.9407], ["O", 0.4126, 0.8204, 0.7761], ["O", 0.5231, 0.0258, 0.9659], ["O", 0.0979, 0.3664, 0.7566], ["Sr", 0.3202, 0.0407, 0.622], ["Sr", 0.9755, 0.7082, 0.6865], ["Sr", 0.1415, 0.6581, 0.6226], ["Sr", 0.0895, 0.4467, 0.9378], ["O", 0.3459, 0.5799, 0.7211], ["Sr", 0.7356, 0.2659, 0.6872], ["O", 0.219, 0.9955, 0.8994], ["O", 0.5406, 0.8037, 0.6671], ["Nd", 0.7097, 0.5581, 0.8836], ["O", 0.4822, 0.5532, 0.8835], ["O", 0.995, 0.979, 0.9638], ["O", 0.3435, 0.2052, 0.5914], ["Nd", 0.3737, 0.1206, 0.8636], ["O", 0.8506, 0.6652, 0.592], ["O", 0.8307, 0.789, 0.9089], ["O", 0.999, 0.9623, 0.714], ["O", 0.3688, 0.1746, 0.9665], ["Nd", 0.9134, 0.8597, 0.6215], ["O", 0.9339, 0.5144, 0.6524], ["Sr", 0.2702, 0.0307, 0.7245], ["O", 0.1352, 0.3249, 0.5919], ["Sr", 0.4474, 0.5394, 0.6828], ["Nd", 0.4387, 0.8296, 0.728], ["O", 0.6651, 0.1554, 0.791], ["O", 0.1624, 0.8434, 0.5935], ["O", 0.2303, 0.2241, 0.8529], ["O", 0.3249, 0.6621, 0.9639], ["Nd", 0.0751, 0.4817, 0.7195], ["Nd", 0.7556, 0.9047, 0.6902], ["O", 0.1881, 0.7544, 0.7168], ["Sr", 0.7995, 0.7174, 0.7427], ["O", 0.9172, 0.7101, 0.8571], ["Nd", 0.4073, 0.0027, 0.7997], ["Sr", 0.6356, 0.3024, 0.9533], ["Sr", 0.3344, 0.3849, 0.7481], ["Nd", 0.5125, 0.7979, 0.8658], ["O", 0.9354, 0.9643, 0.7854], ["O", 0.6907, 0.8801, 0.7384], ["O", 0.5573, 0.4937, 0.5908], ["Sr", 0.3624, 0.8741, 0.9322], ["O", 0.815, 0.1545, 0.5917], ["O", 0.7228, 0.5729, 0.7885], ["O", 0.6124, 0.9659, 0.9009], ["O", 0.69, 0.1957, 0.6401], ["Sr", 0.7991, 0.2314, 0.8879], ["Nd", 0.536, 0.5206, 0.8222], ["Sr", 0.7407, 0.4291, 0.6154], ["O", 0.3464, 0.429, 0.7961], ["O", 0.3348, 0.6631, 0.5951], ["Sr", 0.6348, 0.2803, 0.7528], ["O", 0.1046, 0.9322, 0.6533], ["O", 0.1722, 0.3287, 0.9654], ["Sr", 0.2249, 0.5751, 0.7931], ["O", 0.0152, 0.0183, 0.5905], ["O", 0.0371, 0.6239, 0.8105], ["Nd", 0.9364, 0.7738, 0.8111], ["O", 0.3179, 0.2668, 0.7041], ["Nd", 0.9628, 0.2816, 0.6277], ["O", 0.1787, 0.8445, 0.9659], ["O", 0.6544, 0.8195, 0.9661], ["O", 0.5997, 0.3613, 0.847], ["Nd", 0.1205, 0.6664, 0.8581]]}, "structure_after_r2scan": {"lattice_angstrom": [[9.228, 5.328, 0.0], [-9.228, 5.328, 0.0], [0.0, 0.0, 49.058]], "sites_fractional": [["Si", 0.9958, 0.4918, 0.5598], ["Si", 0.1641, 0.8337, 0.5601], ["Si", 0.0048, 0.0044, 0.5578], ["Si", 0.1576, 0.3285, 0.5592], ["Si", 0.3356, 0.6645, 0.5617], ["Si", 0.3323, 0.1725, 0.559], ["Si", 0.5155, 0.5012, 0.5595], ["Si", 0.6715, 0.8337, 0.5601], ["Si", 0.4924, 0.9973, 0.5601], ["Si", 0.6644, 0.3297, 0.5495], ["Si", 0.8358, 0.6689, 0.5593], ["Si", 0.8312, 0.1618, 0.5592], ["C", 0.1654, 0.6637, 0.5481], ["C", 0.3303, 0.0012, 0.5466], ["C", 0.1676, 0.1698, 0.545], ["C", 0.3367, 0.4969, 0.5485], ["C", 0.5008, 0.8331, 0.5477], ["C", 0.4999, 0.3322, 0.5441], ["C", 0.6712, 0.6694, 0.5458], ["C", 0.8343, 0.9995, 0.5458], ["C", 0.6634, 0.1615, 0.5461], ["C", 0.833, 0.4993, 0.5461], ["C", 0.0004, 0.8334, 0.5458], ["C", 0.9946, 0.3299, 0.5454], ["Si", 0.1669, 0.6659, 0.5085], ["Si", 0.3319, 0.9995, 0.508], ["Si", 0.1667, 0.1671, 0.5072], ["Si", 0.3343, 0.4998, 0.5087], ["Si", 0.4995, 0.8326, 0.5085], ["Si", 0.4987, 0.333, 0.506], ["Si", 0.6675, 0.6681, 0.5076], ["Si", 0.8338, 0.9998, 0.5076], ["Si", 0.6658, 0.1646, 0.5066], ["Si", 0.8341, 0.5009, 0.5066], ["Si", 0.9999, 0.8336, 0.5076], ["Si", 0.9995, 0.3325, 0.5074], ["C", 0.1667, 0.5, 0.4946], ["C", 0.3333, 0.8333, 0.4946], ["C", 0.1667, 1.0, 0.4946], ["C", 0.3333, 0.3333, 0.4946], ["C", 0.5, 0.6667, 0.4946], ["C", 0.5, 0.1667, 0.4946], ["C", 0.6667, 0.5, 0.4946], ["C", 0.8333, 0.8333, 0.4946], ["C", 0.6667, 1.0, 0.4946], ["C", 0.8333, 0.3333, 0.4946], ["C", 0.0, 0.6667, 0.4946], ["C", 0.0, 0.1667, 0.4946], ["Si", 0.1667, 0.5, 0.456], ["Si", 0.3333, 0.8333, 0.456], ["Si", 0.1667, 1.0, 0.456], ["Si", 0.3333, 0.3333, 0.456], ["Si", 0.5, 0.6667, 0.456], ["Si", 0.5, 0.1667, 0.456], ["Si", 0.6667, 0.5, 0.456], ["Si", 0.8333, 0.8333, 0.456], ["Si", 0.6667, 1.0, 0.456], ["Si", 0.8333, 0.3333, 0.456], ["Si", 0.0, 0.6667, 0.456], ["Si", 0.0, 0.1667, 0.456], ["C", 0.1667, 0.6667, 0.4431], ["C", 0.3333, 0.0, 0.4431], ["C", 0.1667, 0.1667, 0.4431], ["C", 0.3333, 0.5, 0.4431], ["C", 0.5, 0.8333, 0.4431], ["C", 0.5, 0.3333, 0.4431], ["C", 0.6667, 0.6667, 0.4431], ["C", 0.8333, 0.0, 0.4431], ["C", 0.6667, 0.1667, 0.4431], ["C", 0.8333, 0.5, 0.4431], ["C", 0.0, 0.8333, 0.4431], ["C", 0.0, 0.3333, 0.4431], ["Si", 0.1667, 0.6667, 0.4046], ["Si", 0.3333, 0.0, 0.4046], ["Si", 0.1667, 0.1667, 0.4046], ["Si", 0.3333, 0.5, 0.4046], ["Si", 0.5, 0.8333, 0.4046], ["Si", 0.5, 0.3333, 0.4046], ["Si", 0.6667, 0.6667, 0.4046], ["Si", 0.8333, 0.0, 0.4046], ["Si", 0.6667, 0.1667, 0.4046], ["Si", 0.8333, 0.5, 0.4046], ["Si", 0.0, 0.8333, 0.4046], ["Si", 0.0, 0.3333, 0.4046], ["C", 1.0, 0.5, 0.3919], ["C", 0.1667, 0.8333, 0.3919], ["C", 0.0, 0.0, 0.3919], ["C", 0.1667, 0.3333, 0.3919], ["C", 0.3333, 0.6667, 0.3919], ["C", 0.3333, 0.1667, 0.3919], ["C", 0.5, 0.5, 0.3919], ["C", 0.6667, 0.8333, 0.3919], ["C", 0.5, 1.0, 0.3919], ["C", 0.6667, 0.3333, 0.3919], ["C", 0.8333, 0.6667, 0.3919], ["C", 0.8333, 0.1667, 0.3919], ["Si", 1.0, 0.5, 0.3533], ["Si", 0.1667, 0.8333, 0.3533], ["Si", 0.0, 0.0, 0.3533], ["Si", 0.1667, 0.3333, 0.3533], ["Si", 0.3333, 0.6667, 0.3533], ["Si", 0.3333, 0.1667, 0.3533], ["Si", 0.5, 0.5, 0.3533], ["Si", 0.6667, 0.8333, 0.3533], ["Si", 0.5, 1.0, 0.3533], ["Si", 0.6667, 0.3333, 0.3533], ["Si", 0.8333, 0.6667, 0.3533], ["Si", 0.8333, 0.1667, 0.3533], ["C", 0.1667, 0.6667, 0.3405], ["C", 0.3333, 0.0, 0.3405], ["C", 0.1667, 0.1667, 0.3405], ["C", 0.3333, 0.5, 0.3405], ["C", 0.5, 0.8333, 0.3405], ["C", 0.5, 0.3333, 0.3405], ["C", 0.6667, 0.6667, 0.3405], ["C", 0.8333, 0.0, 0.3405], ["C", 0.6667, 0.1667, 0.3405], ["C", 0.8333, 0.5, 0.3405], ["C", 0.0, 0.8333, 0.3405], ["C", 0.0, 0.3333, 0.3405], ["H", 0.1667, 0.6667, 0.3186], ["H", 0.3333, 0.0, 0.3186], ["H", 0.1667, 0.1667, 0.3186], ["H", 0.3333, 0.5, 0.3186], ["H", 0.5, 0.8333, 0.3186], ["H", 0.5, 0.3333, 0.3186], ["H", 0.6667, 0.6667, 0.3186], ["H", 0.8333, 0.0, 0.3186], ["H", 0.6667, 0.1667, 0.3186], ["H", 0.8333, 0.5, 0.3186], ["H", 0.0, 0.8333, 0.3186], ["H", 0.0, 0.3333, 0.3186], ["Si", 0.998, 0.5061, 0.9998], ["Si", 0.168, 0.8349, 0.9985], ["Si", 0.9961, 0.9947, 0.9975], ["Si", 0.1695, 0.3336, 0.9984], ["Si", 0.3309, 0.6668, 0.9976], ["Si", 0.3383, 0.1644, 0.9986], ["Si", 0.4998, 0.4987, 0.9992], ["Si", 0.6623, 0.832, 0.9987], ["Si", 0.5024, 0.0023, 0.9983], ["Si", 0.667, 0.3323, 0.0125], ["Si", 0.8219, 0.662, 0.0018], ["Si", 0.8387, 0.1764, 0.9974], ["C", 0.1667, 0.6688, 0.0121], ["C", 0.3345, 0.9991, 0.0123], ["C", 0.167, 0.1636, 0.0109], ["C", 0.3339, 0.5008, 0.0117], ["C", 0.4975, 0.8336, 0.0117], ["C", 0.4993, 0.3328, 0.0138], ["C", 0.661, 0.6668, 0.0136], ["C", 0.8327, 0.0029, 0.0106], ["C", 0.6693, 0.1664, 0.0132], ["C", 0.8325, 0.5013, 0.0149], ["C", 0.9969, 0.8298, 0.0117], ["C", 0.0032, 0.3386, 0.0117], ["Si", 0.1677, 0.6672, 0.0506], ["Si", 0.3327, 0.9987, 0.0506], ["Si", 0.166, 0.1651, 0.0501], ["Si", 0.3336, 0.5011, 0.0504], ["Si", 0.4985, 0.8326, 0.0503], ["Si", 0.498, 0.3332, 0.0526], ["Si", 0.665, 0.6675, 0.0514], ["Si", 0.8339, 0.0009, 0.05], ["Si", 0.6671, 0.1645, 0.0523], ["Si", 0.8349, 0.5016, 0.0531], ["Si", 0.9997, 0.8335, 0.0506], ["Si", 0.0015, 0.3343, 0.0505], ["C", 0.1667, 0.5, 0.064], ["C", 0.3333, 0.8333, 0.064], ["C", 0.1667, 1.0, 0.064], ["C", 0.3333, 0.3333, 0.064], ["C", 0.5, 0.6667, 0.064], ["C", 0.5, 0.1667, 0.064], ["C", 0.6667, 0.5, 0.064], ["C", 0.8333, 0.8333, 0.064], ["C", 0.6667, 1.0, 0.064], ["C", 0.8333, 0.3333, 0.064], ["C", 0.0, 0.6667, 0.064], ["C", 0.0, 0.1667, 0.064], ["Si", 0.1667, 0.5, 0.1026], ["Si", 0.3333, 0.8333, 0.1026], ["Si", 0.1667, 1.0, 0.1026], ["Si", 0.3333, 0.3333, 0.1026], ["Si", 0.5, 0.6667, 0.1026], ["Si", 0.5, 0.1667, 0.1026], ["Si", 0.6667, 0.5, 0.1026], ["Si", 0.8333, 0.8333, 0.1026], ["Si", 0.6667, 1.0, 0.1026], ["Si", 0.8333, 0.3333, 0.1026], ["Si", 0.0, 0.6667, 0.1026], ["Si", 0.0, 0.1667, 0.1026], ["C", 0.1667, 0.6667, 0.1155], ["C", 0.3333, 0.0, 0.1155], ["C", 0.1667, 0.1667, 0.1155], ["C", 0.3333, 0.5, 0.1155], ["C", 0.5, 0.8333, 0.1155], ["C", 0.5, 0.3333, 0.1155], ["C", 0.6667, 0.6667, 0.1155], ["C", 0.8333, 0.0, 0.1155], ["C", 0.6667, 0.1667, 0.1155], ["C", 0.8333, 0.5, 0.1155], ["C", 0.0, 0.8333, 0.1155], ["C", 0.0, 0.3333, 0.1155], ["Si", 0.1667, 0.6667, 0.154], ["Si", 0.3333, 0.0, 0.154], ["Si", 0.1667, 0.1667, 0.154], ["Si", 0.3333, 0.5, 0.154], ["Si", 0.5, 0.8333, 0.154], ["Si", 0.5, 0.3333, 0.154], ["Si", 0.6667, 0.6667, 0.154], ["Si", 0.8333, 0.0, 0.154], ["Si", 0.6667, 0.1667, 0.154], ["Si", 0.8333, 0.5, 0.154], ["Si", 0.0, 0.8333, 0.154], ["Si", 0.0, 0.3333, 0.154], ["C", 1.0, 0.5, 0.1667], ["C", 0.1667, 0.8333, 0.1667], ["C", 0.0, 0.0, 0.1667], ["C", 0.1667, 0.3333, 0.1667], ["C", 0.3333, 0.6667, 0.1667], ["C", 0.3333, 0.1667, 0.1667], ["C", 0.5, 0.5, 0.1667], ["C", 0.6667, 0.8333, 0.1667], ["C", 0.5, 1.0, 0.1667], ["C", 0.6667, 0.3333, 0.1667], ["C", 0.8333, 0.6667, 0.1667], ["C", 0.8333, 0.1667, 0.1667], ["Si", 1.0, 0.5, 0.2053], ["Si", 0.1667, 0.8333, 0.2053], ["Si", 0.0, 0.0, 0.2053], ["Si", 0.1667, 0.3333, 0.2053], ["Si", 0.3333, 0.6667, 0.2053], ["Si", 0.3333, 0.1667, 0.2053], ["Si", 0.5, 0.5, 0.2053], ["Si", 0.6667, 0.8333, 0.2053], ["Si", 0.5, 1.0, 0.2053], ["Si", 0.6667, 0.3333, 0.2053], ["Si", 0.8333, 0.6667, 0.2053], ["Si", 0.8333, 0.1667, 0.2053], ["C", 0.1667, 0.6667, 0.2182], ["C", 0.3333, 0.0, 0.2182], ["C", 0.1667, 0.1667, 0.2182], ["C", 0.3333, 0.5, 0.2182], ["C", 0.5, 0.8333, 0.2182], ["C", 0.5, 0.3333, 0.2182], ["C", 0.6667, 0.6667, 0.2182], ["C", 0.8333, 0.0, 0.2182], ["C", 0.6667, 0.1667, 0.2182], ["C", 0.8333, 0.5, 0.2182], ["C", 0.0, 0.8333, 0.2182], ["C", 0.0, 0.3333, 0.2182], ["H", 0.1667, 0.6667, 0.24], ["H", 0.3333, 0.0, 0.24], ["H", 0.1667, 0.1667, 0.24], ["H", 0.3333, 0.5, 0.24], ["H", 0.5, 0.8333, 0.24], ["H", 0.5, 0.3333, 0.24], ["H", 0.6667, 0.6667, 0.24], ["H", 0.8333, 0.0, 0.24], ["H", 0.6667, 0.1667, 0.24], ["H", 0.8333, 0.5, 0.24], ["H", 0.0, 0.8333, 0.24], ["H", 0.0, 0.3333, 0.24], ["O", 0.2552, 0.6495, 0.8952], ["O", 0.5028, 0.4758, 0.9666], ["Sr", 0.0029, 0.9607, 0.8761], ["O", 0.4844, 0.0031, 0.5932], ["O", 0.1818, 0.3542, 0.6524], ["O", 0.1619, 0.9866, 0.8307], ["O", 0.7878, 0.6268, 0.9695], ["O", 0.6892, 0.8367, 0.5934], ["Sr", 0.7702, 0.3652, 0.8201], ["Nd", 0.0857, 0.1372, 0.6771], ["O", 0.9703, 0.4706, 0.593], ["O", 0.706, 0.6602, 0.6918], ["Sr", 0.1709, 0.1722, 0.802], ["Sr", 0.1891, 0.1552, 0.938], ["Sr", 0.6415, 0.8967, 0.7922], ["Sr", 0.4947, 0.6345, 0.9368], ["Nd", 0.2088, 0.4193, 0.872], ["O", 0.9752, 0.5242, 0.9675], ["O", 0.3777, 0.9097, 0.8458], ["O", 0.308, 0.5974, 0.8382], ["O", 0.3135, 0.109, 0.7696], ["O", 0.9885, 0.4212, 0.8535], ["Sr", 0.7987, 0.0029, 0.9359], ["O", 0.6488, 0.7658, 0.8332], ["O", 0.8415, 0.2013, 0.9646], ["Sr", 0.907, 0.0879, 0.7436], ["Sr", 0.3436, 0.4435, 0.6129], ["O", 0.9279, 0.2101, 0.6996], ["Nd", 0.6221, 0.9604, 0.6236], ["O", 0.4958, 0.0538, 0.7192], ["O", 0.795, 0.4662, 0.9143], ["O", 0.0279, 0.2365, 0.9018], ["O", 0.814, 0.412, 0.7261], ["O", 0.8535, 0.0198, 0.6469], ["Nd", 0.9559, 0.7212, 0.9408], ["O", 0.3882, 0.7941, 0.7741], ["O", 0.5256, 0.0265, 0.966], ["O", 0.0772, 0.3407, 0.7576], ["Sr", 0.3072, 0.0351, 0.6216], ["Sr", 0.9615, 0.6947, 0.6838], ["Sr", 0.1449, 0.6552, 0.6216], ["Sr", 0.0855, 0.4443, 0.9384], ["O", 0.3165, 0.5573, 0.719], ["Sr", 0.707, 0.2325, 0.6889], ["O", 0.2324, 0.0263, 0.898], ["O", 0.5221, 0.7944, 0.6637], ["Nd", 0.719, 0.5726, 0.8835], ["O", 0.4899, 0.5656, 0.8837], ["O", 0.9892, 0.9781, 0.9639], ["O", 0.3451, 0.206, 0.5913], ["Nd", 0.3674, 0.1233, 0.8606], ["O", 0.8478, 0.6639, 0.5924], ["O", 0.8401, 0.7931, 0.909], ["O", 0.9709, 0.9419, 0.7131], ["O", 0.3705, 0.1765, 0.9662], ["Nd", 0.9043, 0.8602, 0.6196], ["O", 0.9368, 0.5037, 0.6511], ["Sr", 0.2378, 0.0041, 0.7228], ["O", 0.1282, 0.3225, 0.5918], ["Sr", 0.4162, 0.5192, 0.6806], ["Nd", 0.408, 0.8035, 0.7276], ["O", 0.6047, 0.1166, 0.7958], ["O", 0.1599, 0.8391, 0.5934], ["O", 0.2873, 0.2862, 0.8468], ["O", 0.3225, 0.6643, 0.964], ["Nd", 0.0449, 0.4536, 0.7202], ["Nd", 0.7288, 0.8785, 0.6876], ["O", 0.1558, 0.7276, 0.7165], ["Sr", 0.7888, 0.7251, 0.7413], ["O", 0.9241, 0.7085, 0.8575], ["Nd", 0.3322, 0.941, 0.7996], ["Sr", 0.6394, 0.3419, 0.9541], ["Sr", 0.313, 0.3679, 0.7452], ["Nd", 0.4996, 0.7904, 0.867], ["O", 0.8944, 0.9274, 0.7822], ["O", 0.6614, 0.8629, 0.7345], ["O", 0.5543, 0.4932, 0.5912], ["Sr", 0.3634, 0.89, 0.9327], ["O", 0.8098, 0.1503, 0.592], ["O", 0.7172, 0.5445, 0.8002], ["O", 0.6209, 0.9841, 0.8975], ["O", 0.6906, 0.1922, 0.6406], ["Sr", 0.8081, 0.2594, 0.8879], ["Nd", 0.5021, 0.5061, 0.8272], ["Sr", 0.7391, 0.4256, 0.6146], ["O", 0.3604, 0.433, 0.7913], ["O", 0.3366, 0.6591, 0.595], ["Sr", 0.5863, 0.2317, 0.7552], ["O", 0.0866, 0.925, 0.6535], ["O", 0.1739, 0.3316, 0.9654], ["Sr", 0.2121, 0.5542, 0.7922], ["O", 0.0231, 0.0205, 0.5906], ["O", 0.0946, 0.7, 0.8072], ["Nd", 0.9127, 0.7638, 0.8121], ["O", 0.2931, 0.243, 0.7023], ["Nd", 0.9538, 0.2842, 0.6276], ["O", 0.1699, 0.8411, 0.9649], ["O", 0.6527, 0.8192, 0.9659], ["O", 0.6052, 0.3466, 0.8554], ["Nd", 0.136, 0.6835, 0.8544]]}, "definitions": "The barrier for holes is the channel's valence edge less the insulator's, and that for electrons is the insulator's conduction edge less the channel's. By our own rule, the glass's valence edge passes over one filled level for every 20 anions, which in oxides usually puts it 0.2 to 0.7 eV under the highest, and with nitrogen can put it further. Its conduction edge passes over up to as many empty levels that are spread over fewer than ten atoms.", "run_times": ["r²SCAN and HSE06 on the channel's crystal in our DFT code (8 atoms): 8 s on 16 vCPUs (Intel Xeon).", "melt, quench and vibrations of the glass with PET-MAD, 6 runs (99 atoms): 884 to 2,202 s each on 4 vCPUs (AMD EPYC, Intel Xeon).", "r²SCAN relaxation of the glass in our DFT code, 6 runs (99 atoms): 214 to 809 s each on 16 vCPUs (Intel Xeon).", "levels of the glass in our DFT code, once with HSE06 and twice with dielectric-dependent PBE0, 6 runs (99 atoms): 488 to 897 s each on 16 vCPUs (Intel Xeon).", "melt and quench of the insulator on the channel with PET-MAD, 10 runs (268 atoms): 510 to 2,412 s each on 16 vCPUs (AMD EPYC, Intel Xeon).", "r²SCAN relaxation of the stack in our DFT code, 10 runs (364 atoms): 278 to 794 s each on 16 vCPUs (Intel Xeon)."]}